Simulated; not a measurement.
{"formula": "Ag2Te", "space_group": "P2_12_12_1", "property": "plasma frequency and Fermi velocity", "method": {"name": "r²SCAN", "program": "The DFT code and BoltzTraP2 26.3.1", "known_error": "In our tests on 28 metals, its plasma frequencies missed the measured ones by 13% in the median and were mostly too high, most of all in the magnets Fe and FeSn, at 1.7 and 2.6 times the measured."}, "notes": ["The remaining notes are on the crystal's structure and ground state.", "r²SCAN puts Cu's and Ag's filled d levels too high, so such a compound's gap is typically 0.6 to 1.1 eV too narrow, and can close."], "caution": "Some of these results are doubtful; see the notes after them.", "structure": {"cell": {"a": 4.503, "b": 7.761, "c": 7.94}, "sites": [["Ag", "4a", 0.1175, 0.1689, 0.0971], ["Ag", "4a", 0.1177, 0.1386, 0.7329], ["Te", "4a", 0.1021, 0.5352, 0.088]], "relaxed_in": "r²SCAN", "starting_structure": "a calculated one from the Alexandria database"}, "values": {"plasma_frequency_eV": null, "rms_fermi_velocity_1e5_m_per_s": null, "resistivity_times_mean_free_path_1e-16_ohm_m2": null}, "ground_state": {"method": "r²SCAN", "program": "dft", "energy_above_hull_meV_per_atom": 8, "magnetic_order": "none"}, "notes_on_the_results": {"notes": ["BoltzTraP2 interpolated the bands from 2295 irreducible k-points. The sums over the Fermi surface are at 300 K, without spin–orbit coupling. The plasma frequency is Drude's, unscreened. All electrons are taken to have one mean free path λ, which isn't calculated. Correlations that make electrons heavier are left out. The figures below failed a check, so they are only a guide, and aren't given as values.", "The plasma frequency is 0.55 eV along b, 0.43 along a and 0.42 along c, with a root mean square of 0.47. The root-mean-square velocity is 3.87 × 10⁵ m/s. On their own k-mesh, these sums have 0.013 states per eV and atom at the Fermi level.", "The resistivity times λ is 770 × 10⁻¹⁶ Ω m² along b, 1200 along c and 1200 along a, with a harmonic mean of 1000. A product of over 999 isn't given as a value, since it is only rough, and the k-mesh's noise can make it far too low.", "With under 0.02 states per eV and atom at the Fermi level the sums are unsure, since the k-meshes may miss or misjudge such small pockets of carriers.", "The remaining notes are on the crystal's structure and ground state.", "The crystal lies 8 meV per atom above another structure of this formula, one from our own calculations in space group P2_1/c."]}, "run_times": {"this_property": ["r²SCAN single point with band energies, 12 runs (12 atoms, 160 k-points): from 16 s (bands at 60 k-points) to 65 s (bands at 765 k-points) on 16 vCPUs (AMD EPYC), summing to 9.1 min.", "BoltzTraP2, band interpolation and Boltzmann transport, 5 runs (12 atoms, 5 bands): from 2 s (60 irreducible k-points) to 29 s (2,295 irreducible k-points) on 4 vCPUs (AMD EPYC), summing to 40 s.", "Together these used 2.5 vCPU-hours."]}}